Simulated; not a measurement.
{"formula": "Am2Zr2O7", "space_group": "Fd-3m", "property": "magnetic ordering temperature, exchange couplings and magnons", "method": {"name": "r²SCAN fit to collinear orders' energies, with a classical Monte Carlo", "program": "The DFT code and UppASD 6.0.2", "known_error": "Our tests had too few crystals with such spins to give its error."}, "notes": ["The couplings are from the energies of collinear orders, with the relaxed crystal held. 10 runs were made, in cells of up to 44 atoms. The k-meshes have 32 to 64 points.", "The Curie–Weiss temperature is much rougher than an ordering temperature, and can have the wrong sign where couplings compete.", "With the same couplings, quantum spins S would have mean-field and Curie–Weiss temperatures (S + 1)/S times as large as these classical ones.", "The remaining notes are on the crystal's structure and ground state.", "Nearly all the compounds of Am from which the hull is built are copies of like elements' compounds, so a missing competing phase is likelier than usual.", "A partly filled 5f shell has several states in r²SCAN, and a calculation can end in one that is up to 0.1 eV per atom above the lowest, with another gap and another ranking of the magnetic orders. In our tests against measurement, r²SCAN bound trivalent americium too weakly, by about 0.8 eV for each Am atom, and tetravalent by 0.4. So it can make americium divalent where it really isn't.", "The ground state's moments on americium are the spins alone, without the orbital moments that spin–orbit coupling brings. In trivalent americium, the usual kind, the orbital moment cancels the spin, so americium may really have no moment.", "r²SCAN puts the filled 5f levels of americium too high and the empty ones too low, so the real gap may be much wider than r²SCAN's, as it was by 1.5 to 2 eV in our tests of three dioxides.", "The ground state's two gaps alone don't show whether spin–orbit coupling has inverted the bands.", "With spin–orbit coupling a gap in r²SCAN is usually too narrow, unless the bands are inverted, so it needn't be nearer the real one than the gap without.", "r²SCAN can choose the wrong magnetic order, or give one to a crystal that really has none."], "caution": "Some of these results are doubtful; see the notes after them.", "structure": {"origin_choice": 2, "cell": {"a": 10.66}, "sites": [["Am", "16c", 0, 0, 0], ["Zr", "16d", 0.5, 0.5, 0.5], ["O", "8a", 0.125, 0.125, 0.125], ["O", "48f", 0.4145, 0.125, 0.125]], "relaxed_in": "r²SCAN", "starting_structure": "a guess, made by putting other elements into another crystal's structure, with its cell estimated from like compounds, by learned potentials and a fit to DFT's volumes"}, "values": {"curie_temperature_K": null}, "ground_state": {"method": "r²SCAN", "program": "dft", "energy_above_hull_meV_per_atom": 0, "magnetic_order": "ferromagnetic"}, "notes_on_the_results": {"notes": ["Because of the f moments of Am, none of the figures below is given as a value.", "They are fitted to E = −Σ J e·e over pairs of unit vectors, so a positive J favours parallel spins. There are 4 couplings, out to 7.5 Å, which take in those of longer bonds. The fit misses the energies by 0.04 meV per spin, where those energies span 10 meV per spin. The spins are Am 6.0 μB, by the orders' net moments. Spin–orbit coupling is left out, and the functional describes the f moments of Am badly, so what follows may be far from the truth.", "The chief couplings in meV, each with the first atom's number of such neighbours: Am–Am +2.33 (6 at 3.77 Å), +0.03 (12 at 6.53 Å), +0.08 (6 at 7.54 Å), +0.07 (6 at 7.54 Å).", "All of one atom's couplings add up to: Am +15.3 meV.", "In the model this order is stable against every small turn, so no spiral, canting or other order lies lower.", "In a classical Monte Carlo (UppASD) it orders at 42 K, against 59 K in mean field. The Curie–Weiss temperature is +59 K for these classical spins.", "Magnons, by UppASD's linear spin-wave theory without anisotropy: their band is 6.7 meV wide, and the stiffness D of ħω = Dq² is 15 meV Å². That is an exchange stiffness A of 0.47 pJ/m."]}, "run_times": {"this_property": ["r²SCAN single point, 3 runs (22 atoms, 4×4×4 k-mesh, spin-polarised): 46 to 74 s each on 4 vCPUs (Intel Xeon), summing to 3.0 min.", "r²SCAN single point, 7 runs (44 atoms, spin-polarised): from 29 s to 87 s (both of those: 32 k-points) on 16 vCPUs, summing to 6.2 min.", "UppASD, classical Heisenberg Monte Carlo temperature scan with the model's ground state and spin waves (4 spins and 60 couplings per cell, supercells of some thousands of spins): 16 s on 16 vCPUs (Intel Xeon).", "Together these used 1.9 vCPU-hours."]}}